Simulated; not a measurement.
{"material": "amorphous Cu₅₁La₄₉", "nominal_atomic_percent": {"Cu": 51.0, "La": 49.0}, "how_its_cells_were_made": "The learned potential PET-MAD-S 1.6 cooled 6 melts of about 100 atoms (starting temperature 1300 to 1500 K) at 10 to 11 K/ps, with its pressure corrected to DFT's, to 45% of their starting temperature, and then to 300 K in a few ps. VASP, in r²SCAN at one k-point, without spin, then relaxed each glass's atoms and volume at 0 K. So fast a quench leaves more disorder than a real glass has, and the composition may really crystallise or unmix.", "cell": "Number 1 of 6. One cell's values scatter about the glass's.", "atoms_in_the_cell": {"Cu": 51, "La": 49}, "structure": {"method": "A learned potential's quench, relaxed in r²SCAN by VASP.", "cubic_cell_side_angstrom": 13.419, "positions_angstrom": {"Cu": [[7.77, 11.63, 1.5], [1.75, 1.16, 6.94], [4.7, 6.74, 0.34], [5.39, 4.1, 5.85], [6.8, 11.51, 12.63], [11.42, 1.27, 10.91], [7.54, 0.18, 3.17], [9.7, 10.32, 0.52], [13.14, 4.94, 5.31], [4.98, 0.82, 2.9], [9.75, 7.7, 0.21], [0.36, 2.84, 11.07], [5.62, 3.53, 12.22], [11.97, 7.62, 1.58], [1.94, 10.88, 2.51], [3.64, 6.99, 9.69], [11.07, 10.23, 5.24], [7.57, 9.4, 8.4], [6.86, 9.03, 5.58], [0.82, 4.94, 9.82], [4.43, 8.25, 5.34], [1.06, 12.38, 0.62], [2.17, 6.55, 0.68], [0.23, 0.98, 12.7], [8.51, 3.01, 0.62], [3.57, 7.83, 12.04], [1.46, 7.38, 10.76], [11.71, 9.16, 13.04], [7.11, 1.29, 8.59], [0.35, 12.78, 3.11], [5.48, 6.08, 11.25], [1.96, 11.92, 7.27], [2.07, 12.18, 11.7], [0.83, 8.04, 2.48], [11.08, 7.37, 9.31], [3.34, 2.98, 6.84], [11.2, 5.56, 7.32], [5.89, 1.14, 10.87], [9.61, 1.82, 2.42], [12.3, 0.11, 1.27], [9.92, 5.31, 12.45], [10.51, 12.49, 9.98], [9.07, 1.35, 4.99], [1.55, 2.76, 4.86], [2.75, 5.16, 8.21], [1.0, 3.44, 0.01], [3.96, 2.71, 4.33], [2.25, 2.8, 9.23], [3.09, 7.9, 7.47], [4.73, 12.14, 11.23], [12.78, 8.82, 10.66]], "La": [[11.88, 7.5, 4.7], [11.59, 10.28, 8.22], [5.65, 9.12, 10.58], [4.05, 11.75, 0.63], [0.37, 0.16, 9.48], [5.2, 3.68, 9.2], [3.17, 1.41, 11.98], [13.32, 3.26, 7.48], [1.56, 9.54, 5.21], [5.67, 6.71, 7.48], [6.72, 9.0, 0.48], [10.2, 4.21, 4.86], [3.72, 8.32, 2.58], [2.84, 13.14, 4.65], [8.41, 3.8, 7.37], [9.62, 13.19, 13.18], [7.54, 12.24, 9.95], [2.84, 4.88, 11.75], [9.56, 9.36, 11.06], [0.3, 7.09, 8.02], [12.49, 11.78, 11.88], [12.42, 10.42, 2.19], [2.24, 10.09, 9.63], [8.99, 9.05, 3.09], [8.5, 11.59, 6.41], [6.13, 1.04, 5.86], [7.32, 5.63, 0.11], [1.41, 9.29, 13.13], [12.32, 1.97, 3.88], [11.34, 4.24, 10.02], [6.38, 0.97, 0.41], [12.65, 6.38, 12.36], [4.89, 10.54, 7.12], [5.82, 11.17, 3.61], [10.02, 5.43, 2.09], [7.08, 3.07, 3.42], [2.1, 1.47, 1.92], [3.96, 0.15, 8.69], [10.16, 12.57, 3.45], [8.26, 6.19, 9.95], [10.24, 1.02, 7.78], [12.93, 12.65, 5.95], [11.5, 2.81, 0.14], [2.76, 5.48, 5.22], [6.63, 6.52, 3.95], [0.39, 5.1, 2.47], [4.18, 4.27, 1.7], [8.39, 2.72, 11.02], [9.29, 7.81, 6.81]]}}, "density": {"method": "The volume that VASP's r²SCAN gave after the learned potential's quench.", "known_error": "Against 31 measured amorphous metals it was 3% high on average, and its root-mean-square error in a change was 9%.", "g_per_cm3": 6.9}, "resistivity": {"method": "Calculated by the Kubo–Greenwood formula, in r²SCAN without spin, by our plane-wave PAW DFT code, at 500 eV on a shifted 3×3×3 mesh. The formula's delta function is broadened to a half-width of 0.1 eV at 1/e of its height. The conductivity is averaged over the axes. The structure is VASP's relaxed one, with no thermal motion, so the temperature enters only by the Fermi function. Spin–orbit coupling, localisation beyond the cell, and a real sample's impurities, voids and surfaces are left out.", "known_error": "It narrowly missed our bar on 93 measured amorphous metals with under 40% of Mn, Fe and Co. It was about 10% low on average, and the root-mean-square error of the logarithm was 26% (32% among films), against 53% for one constant. By a split made afterwards, the 71 that are based on transition metals give 21% against 28%, with 83% of clearly different pairs in the right order, where our bar is 85%. All ten that measure over 300 µΩ cm came out at 0.4 to 0.7 of that. Only one of the 93 held nitrogen, and none was a boride or phosphide of an early transition metal.", "at_300_k_microohm_cm": 142.0, "at_other_broadenings_microohm_cm": {"0.05 eV": 147.0, "0.2 eV": 141.0, "0.4 eV": 142.0}, "notes_on_the_results": {"cautions": ["Among the checked alloys that were calculated at 100 to 200 µΩ cm, one constant did as well as this method (22%), so a small difference from another such alloy may not be real."]}}, "density_of_states": {"method": "Our sums over the same levels, in r²SCAN without spin, by our plane-wave PAW DFT code, each broadened by exp(−x²/s²) with s = 0.15 eV, and counting both spins.", "known_error": "It wasn't checked against measurements. A measured Sommerfeld coefficient is larger than the bare one, by the electrons' coupling to vibrations and spins.", "at_the_fermi_level_per_ev_and_atom": 0.87}, "run_times": ["r²SCAN ground state and Kubo–Greenwood sums in our DFT code (100 atoms): 848 s on 16 vCPUs (AMD EPYC)."]}